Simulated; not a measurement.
{"step": "SiHCl3* → SiCl3* + H*", "face": "Ni(111)", "about": "Part of a network of reactions for the thermal atomic layer deposition of Ni on itself. The slab was cut from the crystal at rev-vdW-DF2's lattice (a = 3.497 Å), and is 6.1 Å thick, with its lowest 50% of atoms held. It's a magnet in rev-vdW-DF2, with up to 0.7 μB on an atom, and the learned potentials that proposed its structures take no spin. In rev-vdW-DF2's tests of this slab with Cl, CO and an adatom, a finer k-mesh than the energies' moved an energy of adsorption by up to 0.01 eV (0.8%), a wider cell (where the site was the same) by 0.007 eV (0.4%), and more held layers by 0.01 eV (0.6%), where the percentages are of those energies' mean size. r²SCAN+rVV10 makes the clean slab a stronger magnet than rev-vdW-DF2 does (0.81 μB an atom against 0.65), and can stand apart on it: counted from CH₄ and H₂, it puts a C atom 0.48 eV higher, against at most 0.13 on the pure metals without spin.", "method": "Plane-wave PAW DFT in our DFT code. rev-vdW-DF2 made the structures and vibrations, from starts that learned potentials proposed, and r²SCAN+rVV10, optB88-vdW and RPBE are single points on those structures. optB88-vdW is close kin to rev-vdW-DF2, so their agreement shows little, and RPBE has no dispersion, so it binds large fragments too weakly. A star marks what is adsorbed. Each fragment is alone in its cell on a clean face, where a film that grows is crowded and rough. Energies are electronic, with no zero-point energy unless they say so. The slab is Ni64, with its lowest 32 atoms held, in a cell of 0.85 nm² by 25 Å, with a dipole correction. Its k-mesh is 2×2 shifted for structures and 3×3 shifted for energies, which are extrapolated from a Gaussian smearing of 0.2 eV. Each energy had a search for lower electronic states. rev-vdW-DF2's also tested for a magnet, and the other methods have spin only where it found one. Wavenumbers are with the slab held still, so by the reduced mass the stretch of a bond to one of its atoms is too low, by up to about half where that atom is much the lighter. Reactants and products are each at their lowest found, and apart, from runs that aren't among those timed here. For a metal complex that any cycle doses, a whole silane, H2, O2, O3 and N2O, that is only among the forms in which it lands from the gas. Free molecules and solids were relaxed in rev-vdW-DF2 too, in cells and meshes of their own, and each method has one cutoff for them and the slab. Atoms count as bonded within 1.22 times the sum of their covalent radii plus 0.1 Å, and hollows of different stacking aren't told apart.", "search": "The learned potential PET-MAD began 18 scans and 40 guesses with the bonds half made, and refined the lowest, which it also tried at 24 other places. Another learned potential climbed from 32 copies of the lowest tops. DFT tried 2 of the lowest paths, and a lower one may exist. Moves between sites and conformers are taken to be faster than the step. One calculator jumped between all these structures, which is the likely cause of any warning on its trajectory's energy.", "known_errors": ["Against 15 barriers of small molecules on Ru, Rh, Ir and NiAl, derived from measurements (three are those of functionals that match molecular beams, one of them RPBE), the mean absolute error was 0.41 eV (46% of the mean size) in rev-vdW-DF2, 0.50 (55%) in r²SCAN+rVV10, 0.35 (39%) in optB88-vdW and 0.16 (18%) in RPBE. On average rev-vdW-DF2 put the 7 from the gas 0.56 eV (77%) too low, the 5 splittings on the surface 0.29 eV (31%) too low and the 3 recombinations 0.28 eV (22%) too high. In rev-vdW-DF2, 29 differences between them of over 0.2 eV (0.87 on average) were 58% off, and 86% had the right sign. So rev-vdW-DF2 missed our pass mark (0.2 eV and 25%, with differences under 50% off and 85% right in sign). RPBE met it. Trends between faces are barely tested. No measured case had a halogen, a precursor or a large ligand, or was on Mo or a silicide.", "A random 162 steps were searched again on PET-MAD alone, about three times as hard and from another seed. In rev-vdW-DF2 its top was over 0.1 eV lower (about 14% of a typical barrier) in 24, and that much higher in 11. Only 10 of the lower ones were converged saddles that lead to the products, and those were at most 0.5 eV lower.", "As a test of the program alone, VASP made r²SCAN+rVV10 single points on the same structures for 1099 steps of smaller fragments without spin. Its barriers differed from our DFT code's by a mean 0.004 eV (0.6% of their mean size), and by at most 0.03."], "outcome": "On the lowest proposed path DFT couldn't converge this step's saddle, so the barrier is only an estimate, which may be too high or too low. The top is no stationary point: DFT relaxed it with its reacting coordinates held where PET-MAD's path was highest, and with springs on any other bond within the adsorbate that was about to part. Its distances from the slab were held too, as a first relaxation slid away from that point or was otherwise unsound. ", "reaction_energy_eV": {"rev-vdW-DF2": -1.49, "r²SCAN+rVV10": -1.58, "optB88-vdW": -1.29, "RPBE": -0.9, "range": "0.68 eV, 52% of their mean size (0.29 eV without RPBE)", "signs": "agree"}, "in_rev-vdW-DF2": {"apart": {"SiHCl3*": "no bond to the slab", "SiCl3*": "Si to 3 Ni; Cl to 1 Ni (×2)", "H*": "H to 3 Ni"}, "at_the_top": {"bonds_to_the_slab_Å": "none, and the nearest contact is 2.82 Å", "own_bonds_Å": {"Cl1–Si2": 2.07, "Si2–H3": 1.47, "Si2–Cl4": 2.04, "Si2–Cl5": 2.04}, "bader_charge_e": -0.02, "bader_charges_e": {"Cl1": -0.75, "Si2": 2.79, "H3": -0.61, "Cl4": -0.73, "Cl5": -0.73}, "work_function_eV": {"clean": 5.33, "with_it": 4.96}, "moment_of_the_cell_μB": {"clean": 41.45, "with_it": 41.4}, "largest_move_of_a_slab_atom_Å": 0.05, "wavenumbers_cm-1": "21i 18i 14i 10 23 35 158 164 233 457 546 578 745 758 2271", "structure_Å": "Cl1 0.00 0.00 2.80; Si2 0.89 0.06 4.67; H3 2.17 0.77 4.57; Cl4 1.18 -1.85 5.32; Cl5 -0.37 1.06 5.92"}}, "notes": ["SiHCl3* is taken as it lands from the gas, with no full bond from its Si to the slab. A form with one may be much lower, and may be the one in which it lands on another face.", "Past the top further bonds part, to give SiCl* + 2 Cl* + H*, so the path doesn't end at the equation's products, and any backward rate follows only from detailed balance.", "In RPBE the reactant lies above the free molecule at this structure, so that method's rates here mean little.", "In RPBE the top lies below the reactants or the products, so the barrier is only the rise to the higher of those."], "doubts": ["Some of these results are doubtful; see the notes after them."], "notes_on_the_results": {"doubts": ["On PET-MAD the molecule broke as it landed in 71 of 112 tries, so it probably also has a faster way to split than this one."]}, "run_times": ["a search for a fragment's poses with the learned potential PET-MAD (69 atoms): 480 s on 16 vCPUs (AMD EPYC).", "a search for a step's saddles with the learned potential PET-MAD (69 atoms): 1,337 s on 16 vCPUs (Intel Xeon).", "rev-vdW-DF2 search for a saddle and its ends in our DFT code, with the learned potential PET-MAD choosing the steps (69 atoms): 4,905 s on 16 vCPUs (AMD EPYC).", "rev-vdW-DF2 relaxation of a slab in our DFT code (64 atoms): 78 s on 16 vCPUs (AMD EPYC).", "rev-vdW-DF2 single point on a slab in our DFT code, with a search for lower electronic states, 3 runs (64 to 69 atoms): 123 to 237 s each on 16 vCPUs (AMD EPYC).", "r²SCAN+rVV10 single point on a slab in our DFT code, with a search for lower electronic states, 2 runs (64 to 69 atoms): 572 to 859 s each on 16 vCPUs (AMD EPYC).", "optB88-vdW single point on a slab in our DFT code, with a search for lower electronic states, 2 runs (64 to 69 atoms): 423 to 463 s each on 16 vCPUs (Intel Xeon).", "RPBE single point on a slab in our DFT code, with a search for lower electronic states, 2 runs (64 to 69 atoms): 132 to 187 s each on 16 vCPUs (AMD EPYC, Intel Xeon).", "searches for saddles and their ends with a learned potential, and not DFT (69 atoms): 19 s on one shared H100.", "rev-vdW-DF2 relaxation of a held top in our DFT code, with the learned potential PET-MAD choosing the steps (69 atoms): 90 s on 16 vCPUs (AMD EPYC).", "rev-vdW-DF2 force constants of an adsorbate by finite differences in our DFT code (69 atoms): 736 s on 16 vCPUs (AMD EPYC)."]}